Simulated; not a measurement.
{"formula": "La3AsP2", "space_group": "I4/mmm", "property": "electric field gradients and quadrupole couplings", "method": {"name": "r²SCAN+rVV10", "program": "dft", "known_error": "In our tests on 74 crystals, 83 quadrupole couplings of various elements lay typically 10% from the measured ones, and within 25% four times in five, though small ones can be far off."}, "notes": ["The gradients are for atoms at rest. Vzz is the tensor's principal value of largest size. A coupling is the size of eQVzz/h, for the isotope's tabulated quadrupole moment Q (Stone, IAEA, INDC(NDS)-0833, 2021). A site's number counts its element's sites in the structure's order."], "caution": "Some of these results are doubtful; see the notes after them.", "values": {"sites": {"La1": {"Vzz_1e21_V_per_m2": 0.65, "asymmetry": 0.0, "isotope": "139La", "quadrupole_coupling_size_MHz": 3.22, "highest_NQR_line_MHz": 0.69}, "La2": {"Vzz_1e21_V_per_m2": -0.46, "asymmetry": 0.0, "isotope": "139La", "quadrupole_coupling_size_MHz": 2.27, "highest_NQR_line_MHz": 0.487}, "As": {"Vzz_1e21_V_per_m2": 0.6, "asymmetry": 0.0, "Vzz_axis": "along c (towards a neighbouring La)", "isotope": "75As", "quadrupole_coupling_size_MHz": 4.53, "highest_NQR_line_MHz": 2.27}, "P": {"Vzz_1e21_V_per_m2": -0.18, "asymmetry": 0.0}}}, "structure": {"cell": {"a": 4.309, "c": 18.274}, "sites": [["La", "2a", 0, 0, 0], ["La", "4e", 0, 0, 0.3316], ["As", "2b", 0, 0, 0.5], ["P", "4e", 0, 0, 0.1668]], "relaxed_in": "r²SCAN+rVV10", "starting_structure": "a calculated one from the Alexandria database"}, "ground_state": {"method": "r²SCAN+rVV10", "program": "dft", "energy_above_hull_meV_per_atom": 5, "magnetic_order": "none"}, "notes_on_the_results": {"notes": ["By Löwdin's projections, As's p orbital along the axis of Vzz holds 1.32 electrons, and the two across it 1.32 each on average. These counts move charge from anions to cations, so they compare only between sites with like neighbours, and to about 0.03 electron. In our tests an imbalance of under 0.2 electron followed the gradient poorly.", "At La1, La2 and P, a coarser mesh of k-points may change the gradient by up to a quarter, or by 0.04 × 10²¹ V/m² where it is small.", "The remaining notes are on the crystal's structure and ground state.", "The ground state's bands, in r²SCAN+rVV10, touch or overlap only slightly, and that functional can close a real gap."]}, "run_times": {"this_property": ["r²SCAN+rVV10 single point with electric field gradients (6 atoms, 2,352 k-points): 9 s on 16 vCPUs (AMD EPYC).", "r²SCAN+rVV10 single point with electric field gradients (6 atoms, 1,125 k-points): 12 s on 4 vCPUs (AMD EPYC).", "r²SCAN+rVV10 single point (6 atoms, 512 k-points): 16 s on 4 vCPUs (AMD EPYC).", "Together these used 4.3 vCPU-minutes."]}}